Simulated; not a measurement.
{"formula": "Au2NpBr6", "space_group": "C2/c", "property": "relaxed structure and formation energy", "method": {"name": "r²SCAN+rVV10", "program": "dft", "known_error": "On compounds of Pa to Cm in our tests, with or without rVV10, it missed over 50 measured formation enthalpies by 0.07 to 0.08 eV per atom and 147 volumes by 2.2% on average."}, "notes": ["The values with spin–orbit coupling rest on a further run, with no atom moved and the spins started along c. All the others leave it out. With Pa to Cm we haven't tested the coupling's effect on the formation energy against measurement, and it can differ much between functionals and between programs.", "The hull is built from a list of measured and predicted phases of these elements, in the same method. Most of those were relaxed by a learned potential and then loosely by DFT, which in a few left the potential's cell as it was.", "In our tests the cohesive energies of 22 transition metals missed by 0.4 eV per atom on average, and a compound carries its elements' errors in proportion.", "In our tests the cohesive energies of Th to Cm missed by up to 1 eV per atom.", "A label such as Br1 counts that element's sites, in the structure's order.", "The formation energy is relative to fcc Au, α-Np and solid Br₂.", "Our list of phases has no other structure of this formula, so none was compared.", "A partly filled 5f shell has several states in r²SCAN, and a calculation can end in one that is up to 0.1 eV per atom above the lowest, with another gap and another ranking of the magnetic orders.", "The moments on neptunium are the spins alone, without the orbital moment, which opposes the spin and is usually as large or larger. The real moments on neptunium, and their order, may be quite different, or they may vanish.", "Neptunium has no stable isotope, so this crystal is radioactive.", "r²SCAN+rVV10 can choose the wrong magnetic order, or give one to a crystal that really has none."], "caution": "Some of these results are doubtful; see the notes after them.", "structure": {"cell": {"a": 13.136, "b": 12.826, "c": 6.894, "beta": 98.01}, "sites": [["Au", "8f", 0.1118, 0.002, 0.333], ["Np", "4e", 0, 0.4026, 0.25], ["Br", "8f", 0.1212, 0.4318, 0.6195], ["Br", "8f", 0.124, 0.1329, 0.59], ["Br", "8f", 0.1258, 0.2673, 0.1156]], "relaxed_in": "r²SCAN+rVV10", "before_relaxation": {"source": "a calculated one from the Alexandria database", "space_group": "C2/c", "cell": {"a": 14.225, "b": 14.746, "c": 7.092, "beta": 96.91}, "sites": [["Au", "8f", 0.1084, 0.0009, 0.2911], ["Np", "4e", 0, 0.4198, 0.25], ["Br", "8f", 0.1099, 0.4384, 0.6068], ["Br", "8f", 0.117, 0.1147, 0.5451], ["Br", "8f", 0.1183, 0.2978, 0.1389]]}}, "values": {"formation_energy_eV_per_atom": -0.887, "energy_above_hull_meV_per_atom": 57, "cohesive_energy_eV_per_atom": 3.27, "band_gap_eV": 0.25, "gap_is_direct": false, "least_direct_gap_eV": 0.26, "density_g_per_cm3": 6.41, "volume_Å3_per_atom": 31.95, "magnetic_order": "ferromagnetic", "kind_of_order_is_decided_in_this_method": false, "net_moment_μB_per_formula_unit": 3.0, "formation_energy_with_spin_orbit_eV_per_atom": -0.868, "band_gap_with_spin_orbit_eV": 0.28, "dimensions_of_bonding": 1, "is_polar": false, "nearest_neighbours_Å": {"Au–Br": 2.43, "Np–Br": 2.65}, "neighbours": {"Au": "2 Br at 2.43 Å (172° apart) and 1 Au at 3.00 Å [2 more Br at 3.58 to 3.65 Å]", "Np": "6 Br (2 at 2.65, 2 at 2.83 and 2 at 2.87 Å) [NpBr₆ octahedron, angles 84 to 98°]", "Br1": "2 Np at 2.83 and 2.87 Å (96° apart)", "Br2": "2 Au at 2.43 Å (90° apart)", "Br3": "1 Np at 2.65 Å"}, "lowest_mixture_of_other_formulas": [{"formula": "AuBr3", "space_group": "P2_1/c", "share_of_atoms": 0.444, "formation_energy_eV_per_atom": -0.172, "structure_is_from": "the Materials Project"}, {"formula": "NpBr3", "space_group": "P6_3/m", "share_of_atoms": 0.444, "formation_energy_eV_per_atom": -1.952, "structure_is_from": "the Materials Project"}, {"formula": "Au", "share_of_atoms": 0.111}], "energy_above_that_mixture_meV_per_atom": 57}, "notes_on_the_results": {"notes": ["DFT reaches this structure both by itself and after a learned potential has taken the relaxation's first steps. No distortion of lower symmetry was looked for, except any that an order of spins or orbitals brings, so the crystal may be unstable against one.", "The crystal's relaxation moved far from the starting structure.", "Through its 6 Br, Np shares edges with 2 Np. That count leaves out Au.", "The strongest bonds, judged by their lengths, form chains, and the shortest contact between those is Au–Br at 3.58 Å.", "The magnetic order is undecided, since the lowest states are too close to rank with confidence.", "The magnetic order is in doubt, since the runs that ranked the orders may have filled the orbitals differently.", "The band gap is indirect, from the zone-boundary point k = (1, 0, 0) to the zone-boundary point k = (0.5, 0.5, 0). Both edges of the gap belong to the majority spin. The least direct gap within one spin lies at the zone-boundary point k = (1, 0, 0). r²SCAN puts the filled 5f levels of neptunium too high and the empty ones too low, so the real gap may be much wider than r²SCAN's, as it was by 1.5 to 2 eV in our tests of three dioxides. Here k is in the reciprocal axes of the conventional cell.", "Spin–orbit coupling changes the gap by at most a third, and on average narrows the direct gaps by under a third of the least one, so the bands are taken not to be inverted by it."]}, "run_times": {"relaxation_and_ground_state": ["The learned potential PET-OMat, first guess at the structure, which DFT may not use (18 atoms): 10 s on 4 vCPUs (AMD EPYC).", "r²SCAN+rVV10 single point, 22 runs (spin-polarised): from 53 s (18 atoms, 24 k-points, light settings) to 11 min (36 atoms, 12 k-points, light settings) on 16 vCPUs (Intel Xeon), summing to 77 min.", "r²SCAN+rVV10 single point (18 atoms, 24 k-points, light settings): 3.7 min on 4 vCPUs (Intel Xeon).", "r²SCAN+rVV10 single point (36 atoms, 36 k-points, spin-polarised): 13 min on 32 vCPUs (Intel Xeon).", "r²SCAN+rVV10 relaxation, 7 runs (spin-polarised): from 1.9 min (18 atoms, 24 k-points, 2 steps) to 17 min (18 atoms, 24 k-points, 19 steps) on 16 vCPUs (Intel Xeon), summing to 50 min.", "r²SCAN+rVV10 relaxation, 2 runs (36 atoms, spin-polarised, 2 steps): 11 min (24 k-points) and 15 min (36 k-points) on 32 vCPUs (Intel Xeon).", "r²SCAN+rVV10 single point with band energies, 3 runs (18 atoms, spin-polarised): from 2.2 min (24 k-points, bands at 14 k-points) to 4.0 min (75 k-points, bands at 27 k-points) on 16 vCPUs (Intel Xeon), summing to 10 min.", "r²SCAN+rVV10+SOC single point with band energies, 2 runs (18 atoms, 24 k-points): 13 min (bands at 14 k-points) and 45 min (with a search for the band edges over many further k-points) on 16 vCPUs (Intel Xeon).", "Together these used 73 vCPU-hours."]}}